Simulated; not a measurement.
{"material": "amorphous Si₅₃Al₄₇ oxynitride with 37% N", "nominal_atomic_percent": {"Al": 18.88, "N": 22.14, "O": 37.69, "Si": 21.29}, "how_its_cells_were_made": "The learned potential PET-MAD-S 1.6 cooled 6 melts of about 100 atoms (starting temperature 3700 to 4300 K) at 81 to 95 K/ps, with its pressure corrected to DFT's, to 45% of their starting temperature, and then to 300 K in a few ps. VASP, in r²SCAN+rVV10 without spin, then relaxed each glass's atoms and volume at 0 K. Springs kept the hot anions from pairing. So fast a quench leaves more disorder than a real glass has, and the composition may really crystallise or unmix.", "cells": 6, "density": {"method": "The volume that VASP's r²SCAN+rVV10 gave after the learned potential's quench.", "known_error": "It was 4% from the measured density (root mean square) in 45 oxide glasses and dense films.", "g_per_cm3": 2.93}, "thermal_conductivity": {"method": "Calculated by the harmonic theory of Allen and Feldman, in r²SCAN+rVV10 without spin, by our plane-wave PAW DFT code. That relaxed each cell's atoms again at its volume, to 0.003 eV/Å, and found its force constants by perturbation theory, at 500 eV and Γ. They were interpolated to 4×4×4 wavevectors, with the long-ranged forces of the Born charges. A mode's diffusivity sums its couplings to the others by the heat flux, and we gave that sum's delta function a Gaussian's standard deviation of 1.6 to 1.7 meV, which is four spacings of the lower half of the modes. The modes have Bose–Einstein statistics, and the structure is frozen at every temperature. Anharmonicity, the long free paths of sound waves, any electrons' heat and a film's interfaces are left out.", "known_error": "It usually reads low, and it failed its check on films. For about 55 bulk oxide glasses at room temperature, it gave a median 0.8 of the measured value, and 0.65 to 1.1 for eight in ten. About a quarter of those were measured as diffusivities, which we multiplied by our own heat capacities. For 19 oxide and nitride films the median was 0.8 too, but that range was 0.5 to 1.6, and it predicted the changes between one laboratory's films no better than assuming none. In–Zn and In–Ga–Zn oxides read 0.45 to 0.75, and no oxide of Hf or Zr could be checked. Other temperatures are nearly unchecked, and the cold values can be much lower still, as Si₃N₄'s was at 100 K.", "numerical_tests": "In tests on three to fourteen oxide cells each, other k-points, a higher cutoff or HSE06 moved the value at 300 K by under 2%. Twice the atoms moved Al₂O₃'s by 2%, and SiO₂'s by −1 ± 8%. VASP's force constants, with our own sum, agreed within 3% in two cells.", "cautions": ["Some of these results are doubtful; see the notes after them."], "at_300_k_w_per_m_k": 1.26, "its_standard_error_over_the_cells": 0.02, "by_cell_at_300_k_w_per_m_k": {"1": 1.34, "2": 1.22, "3": 1.22, "4": 1.29, "5": 1.2, "6": 1.27}, "thermal_diffusivity_at_300_k_mm2_per_s": 0.579, "by_temperature_w_per_m_k": {"100 K": 0.491, "150 K": 0.771, "200 K": 0.984, "250 K": 1.14, "300 K": 1.26, "400 K": 1.41, "500 K": 1.51, "600 K": 1.57}, "notes_on_the_results": {"cautions": ["In cells 2, 3, 4 and 6, halving or doubling the Gaussian changes the value at 100 K by 10 to 12%."]}}, "minimum_thermal_conductivity": {"method": "Cahill and Pohl's formula, for comparison, with the speeds of sound from Voigt's averages of VASP's r²SCAN+rVV10 elastic constants. For those a learned potential proposed how the ions follow a strain.", "known_error": "For about 75 oxides and nitrides, the value at 300 K was a median 1.0 times the measured one, and 0.7 to 1.6 for eight in ten. Such cells' Young's moduli average about a fifth under the measured ones, so the speeds are probably a tenth low.", "longitudinal_and_transverse_speeds_km_per_s": [8.14, 4.7], "at_300_k_w_per_m_k": 1.4, "at_high_temperature_w_per_m_k": 1.9}, "thermodynamics": {"method": "Our harmonic sums over the same r²SCAN+rVV10 modes of our DFT code, at constant volume.", "known_error": "They weren't checked against measurements. They leave out anharmonicity, expansion, the glass transition and the configurational entropy.", "heat_capacity_j_per_g_k": {"100 K": 0.208, "150 K": 0.371, "200 K": 0.516, "250 K": 0.639, "300 K": 0.74, "400 K": 0.889, "500 K": 0.985, "600 K": 1.05}, "vibrational_entropy_at_300_k_j_per_k_and_mole_of_atoms": 12.1, "zero_point_energy_mev_per_atom": 101.0}, "vibrations": {"method": "Our sums over the same harmonic r²SCAN+rVV10 modes and Allen–Feldman diffusivities of our DFT code, with the cells pooled. A participation ratio is 1 where all atoms share a mode's energy equally.", "known_error": "They weren't checked against measurements. In four cells of various glasses, VASP's wavenumbers agreed within about 5 cm⁻¹ (root mean square). So small a cell describes the lowest band poorly, and overstates a localised mode's participation ratio.", "columns": ["per cent of the modes", "their mean diffusivity in mm²/s", "per cent of the conductivity at 300 K", "their mean participation ratio at Γ", "per cent of the infrared intensity at Γ, by the Born charges of every cell"], "by_wavenumber_per_cm": {"0 to 100": [2.0, 1.479, 8.5, 0.28, 0.2], "100 to 200": [9.6, 0.83, 22.0, 0.47, 1.1], "200 to 300": [13.4, 0.677, 23.2, 0.47, 2.6], "300 to 400": [14.0, 0.594, 19.0, 0.47, 5.6], "400 to 500": [11.5, 0.493, 11.3, 0.46, 8.4], "500 to 600": [9.9, 0.415, 6.9, 0.4, 9.4], "600 to 700": [8.7, 0.335, 4.0, 0.35, 10.0], "700 to 800": [8.3, 0.236, 2.1, 0.28, 16.1], "800 to 900": [7.2, 0.226, 1.4, 0.21, 15.7], "900 to 1000": [6.2, 0.2, 0.8, 0.15, 12.9], "1000 to 1100": [5.7, 0.209, 0.6, 0.14, 12.0], "1100 to 1200": [3.2, 0.231, 0.3, 0.1, 5.4], "1200 to 1300": [0.3, 0.095, 0.0, 0.03, 0.6]}}, "dielectric_response": {"method": "Perturbation theory in r²SCAN+rVV10 by our DFT code, on a shifted 2×2×2 mesh, with the ions' part from the harmonic modes at Γ. One soft mode can dominate that part in a cell, so these are medians over every cell.", "known_error": "These weren't themselves checked against measurements. In 356 oxide cells both constants were a median 2% above those of a method in VASP, whose static constant erred by about 25% against measured oxides. That one was 1.6 to 1.8 times too high for five of nine films with much La or Zr, and only 0.4 to 0.6 of the four highest measured constants, those of Nb₂O₅, SrTa₂O₆, LaLuO₃ and a bismuth borate.", "electronic_dielectric_constant": 3.12, "static_dielectric_constant": 7.6, "mean_born_charges_e": {"Al": 2.76, "N": -2.22, "O": -1.88, "Si": 3.19}}, "run_times": ["r²SCAN+rVV10 relaxation, perturbation theory with a field and Allen–Feldman sums in our DFT code, 6 runs (97 to 102 atoms): 226 to 453 s each on 16 vCPUs (AMD EPYC, Intel Xeon)."]}